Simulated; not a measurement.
{"formula": "ZnCr2S4", "space_group": "Fd-3m", "property": "the electronic and static permittivities, Born charges and optical vibrations at Γ", "method": {"name": "the dielectric response, starting from the crystal as relaxed in HSE06", "program": "our DFT code", "run_in": "HSE06", "as_run": ["Our DFT code calculated the response to a field and the vibrations at Γ by perturbation theory in HSE06, for the relaxed crystal, in its magnetic order. The force constants come from a coarser k-mesh than usual, on which soft polar vibrations come out too soft."], "by_quantity": ["birefringence: HSE06, of the electrons alone, at long wavelengths; in size", "refractive index: HSE06, of the electrons alone, at long wavelengths"], "in_general": "Perturbation theory gives the electronic permittivity and, except in most magnets, the Born charges. Where it can't take the ground state's functional, another stands in. Harmonic vibrations give the ions' part. Against measurements, r²SCAN's electronic permittivity was typically 5% off (HSE06's 2%), at worst 31% high or 66% low, and the top frequency 3%. Across 120 crystals, r²SCAN's static permittivity was typically 4% off below 20, and 21% above. Our DFT code gives the electrons' response and force constants. A repeat uses VASP. Our own scripts take slopes where runs give only forces or Berry phases, impose symmetry and sum rules, find the modes, and apply Gonze and Lee's formulas."}, "notes": ["Our DFT code calculated the response to a field and the vibrations at Γ by perturbation theory in HSE06, for the relaxed crystal, in its magnetic order. The force constants come from a coarser k-mesh than usual, on which soft polar vibrations come out too soft."], "structure": {"origin_choice": 2, "cell": {"a": 10.018}, "sites": [["Zn", "8a", 0.125, 0.125, 0.125], ["Cr", "16d", 0.5, 0.5, 0.5], ["S", "32e", 0.2602, 0.2602, 0.2602]], "relaxed_in": "HSE06", "starting_structure": "a measured one from the Crystallography Open Database"}, "values": {"electronic_permittivity": 7.4, "static_permittivity": 10.1, "refractive_index": 2.721, "birefringence": 0, "lowest_optical_vibration_at_Γ_in_cm⁻¹": 129, "highest_vibration_at_Γ_without_the_longitudinal_shift_in_cm⁻¹": 388, "highest_vibration_at_Γ_with_the_longitudinal_shift_in_cm⁻¹": 405}, "notes_on_the_results": {"notes": ["Electronic permittivity ε∞, with the ions held: 7.40. Well below the gap and above the vibrations, the mean gives a refractive index of 2.721.", "Born charges in e, as means over directions: Zn +2.30, Cr +2.24 (principal values +1.63, +1.63 and +3.46), S −1.70.", "Static permittivity, with the ions free and the cell held: 10.1. Of the 2.70 that the ions add to the mean, 1.42 comes from the vibration at 339 cm⁻¹ (kinetic energy 53% Cr and 46% S), 0.54 from that at 129 cm⁻¹ (54% Zn, 23% Cr and 23% S) and 0.49 from that at 382 cm⁻¹ (57% S and 42% Cr). The polar vibrations' mean frequency, weighted by what each adds and taken over inverse squares, is 228 cm⁻¹.", "Optical vibrations at Γ, without the longitudinal shift, in cm⁻¹: 129* (×3), 133 (×3), 141 (×3), 215 (×2), 250 (×3), 255* (×3), 263 (×2), 293 (×3), 313 (×2), 314, 316 (×3), 339* (×3), 345 (×3), 382, 382* (×3), 388. Those marked * are infrared-active. The lowest one's kinetic energy is 54% Zn, 23% Cr and 23% S, and the highest one's 100% S. With the field that a long polar wave brings, the highest frequency in any direction is 405 cm⁻¹, and that vibration's kinetic energy is 57% S and 40% Cr."]}, "run_times": {"this_calculation": ["Our DFT code, HSE06 DFPT Γ-point phonons with their ground state (14 atoms, 16 k-points, spin-polarised): 3.3 min on 32 vCPUs (AMD EPYC).", "Our DFT code, HSE06 single point (14 atoms, 3×3×3 k-mesh, spin-polarised): 36 s on 16 vCPUs (Intel Xeon).", "Our DFT code, HSE06 DFPT permittivity and Born charges with their ground state (14 atoms, 3×3×3 k-mesh, 6×6×6 k-mesh for the field's response in a reduced basis, 2×2×2 k-mesh for the exact exchange in that response, spin-polarised): 11 min on 32 vCPUs (Intel Xeon).", "Together these used 8.0 vCPU-hours."]}}